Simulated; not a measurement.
{"formula": "Bi4GeTe7", "space_group": "P-3m1", "property": "vacancy", "of": {"defect": "Te vacancy", "site": ["Te", "2c", 0, 0, 0.2231], "charge": 0}, "method": {"name": "r²SCAN+rVV10 supercell, relaxed in a fixed cell", "program": "dft", "known_error": "In 25 pure metals the vacancy's energy was 0.3 eV from the measured one on average and up to 1.1 eV off, and five vacancies other than O's in compounds with a gap were 0.2 to 1.1 eV too low; no alloy or metallic compound was checked, and of magnetic compounds only two oxides, whose O vacancies were 0.3 and 0.9 eV too high."}, "notes": ["It is in a supercell of 84 atoms that repeats every 11.5 Å.", "In the compound the chemical potential of Te is at most its element's, and wherever it is lower, the vacancy costs less by as much.", "Only the neutral defect was calculated, though in a crystal with a gap a charged one may cost less.", "An element's sites are numbered in the order in which the structure lists them.", "The values leave out spin–orbit coupling.", "The remaining notes are on the crystal's structure and ground state.", "Without spin–orbit coupling, the gap in r²SCAN+rVV10 of a compound of Pb, Bi or Po can be far wider than the real one, as it is in PbTe and Bi₂Te₃.", "With spin–orbit coupling a gap in r²SCAN+rVV10 is usually too narrow, so it needn't be nearer the real one than the gap without."], "structure": {"cell": {"a": 4.359, "c": 24.436}, "sites": [["Bi", "2d", "1/3", "2/3", 0.1523], ["Bi", "2d", "1/3", "2/3", 0.4159], ["Ge", "1a", 0, 0, 0], ["Te", "1b", 0, 0, 0.5], ["Te", "2c", 0, 0, 0.2231], ["Te", "2d", "1/3", "2/3", 0.6549], ["Te", "2d", "1/3", "2/3", 0.9329]], "relaxed_in": "r²SCAN+rVV10", "starting_structure": "a calculated one from the Materials Project"}, "values": {"formation_energy_with_its_atom_put_in_its_element_eV": 1.62, "the_same_with_no_atom_moved_eV": 1.9, "element_as": "trigonal Te (space group P3_121)", "change_of_net_moment_muB": 0.0}, "ground_state": {"method": "r²SCAN+rVV10", "program": "dft", "energy_above_hull_meV_per_atom": 11, "magnetic_order": "none"}, "notes_on_the_results": {"notes": ["Of the sites that DFT relaxed, the cheapest is Te2.", "Relaxing moves the nearest atoms: 3 Bi by between 0.39 Å inwards and 0.18 Å outwards. The only distance that shortens by 0.4 Å or more, to under 3.6 Å, is Bi–Bi, from 4.36 to 3.52 Å.", "The crystal's gap in r²SCAN+rVV10 is 0.79 eV, and the vacancy leaves no level deep in it, and no free electrons or holes. Its filled levels lie in the valence band or near it, so any electrons that it frees lie that low, which doesn't rule out a deep donor.", "A learned potential (PET-OMat) gave DFT its first guesses, and found no other low minimum by pushing the atoms around this vacancy. From the undistorted crystal, DFT reached the same energy. Also relaxed: Te3, 0.16 eV higher (its largest move is Bi's 0.20 Å); Te4, 0.38 eV higher (its largest move is Bi's 0.37 Å); Te1, 0.49 eV higher (its largest move is Bi's 0.14 Å and its highest filled level lies about 0.3 eV above the valence band)."]}, "run_times": {"this_property": ["The learned potential PET-OMat, relaxations of a supercell with a vacancy (83 atoms, 4 defect positions): 63 s on 16 vCPUs (AMD EPYC).", "r²SCAN+rVV10 relaxation in a fixed cell, 8 runs (4 k-points): from 65 s (83 atoms, 5 steps) to 2.7 min (83 atoms, 14 steps) on 16 vCPUs (AMD EPYC), summing to 14 min.", "r²SCAN+rVV10 single point, 21 runs: from 40 s (83 atoms, 4 k-points) to 4.3 min (84 atoms, 24 k-points) on 16 vCPUs, summing to 35 min.", "r²SCAN+rVV10 single point, 2 runs (12 atoms): 15 s (28 k-points) and 51 s (168 k-points) on 4 vCPUs (AMD EPYC).", "Together these used 14 vCPU-hours.", "Its runs, timed or not, include those on the perfect crystal, but not any shared ones behind its element's energy."]}}